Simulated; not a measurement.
{"material": "amorphous SiO₂/largely crystalline HfO₂ with an oxide layer of 75% Sc and 25% P", "family": "dipole layers between amorphous silica and largely crystalline hafnia", "design": {"dopant": "P", "codopant": "Sc", "share": 75}, "added_cations_1e14_per_cm2": {"P": 1.81, "Sc": 5.44}, "method": "Learned potentials made this structure. NEP89 quenched the two films, and PET-MAD relaxed them, and then, with every mass set to 25 u, melted the middle of the stack at 5000 K, held it at 3200 K for 4.5 ps, cooled it to 1400 K in 9 ps and then to 100 K, and relaxed it. r²SCAN at 500 eV (PAW, Γ point, dipole correction) then relaxed it for up to 12 steps, towards 0.12 eV/Å. Atoms tagged 0 stayed where the potentials put them, and those tagged 2 moved as one body. The undoped stacks' and crystalline oxides' values were calculated beforehand in the DFT code, with the same PAW files. A threshold shift is the vacuum step of a blank, which is the same stack with a layer of HfO₂, less this stack's. In trials with P alone, no chain of bonds joined the silica to the hafnia in 3 of 16 cells. The shift of such a cell is that of two separate faces with the oxide between them, and not of a bonded gate stack.", "check_against_measurements": "This method missed its check: for six elements, differences between mean shifts were 0.32 V off, where 0.25 was allowed and predicting no change gives 0.44. That supports a large change's direction, and not its size. The other quantities are unchecked. No measured shift was compared for P. Measured with Sc alone, in other stacks: −0.05 V for a whole film of its oxide, with fixed charge taken out (Adachi et al., ECS Transactions 11(4), 157, 2007).", "limits": "There is no silicon channel, gate metal or fixed charge, and the layer was put at the interface by hand. The potentials have no explicit long-range electrostatics. PET-MAD's energies favour large dipoles more than r²SCAN's do, so it probably exaggerates differences between layers. The slab's free faces can set its gap. The melt's height is fixed by an assumed volume for each oxide, which the added thickness mostly repeats.", "note": "This is one small glass. Its step scatters from glass to glass by 0.6 to 1.2 V, depending on the layer, so only the mean of many is a prediction. A state's shares are as the DFT code divides it among the atoms, and another division would give other shares.", "zero_of_the_shifts": "The blank only adds HfO₂ to HfO₂, which should shift nothing, yet its vacuum step lies 0.26 ± 0.05 V from that of the stack with no layer, for an unknown cause. So the zero of these shifts is unsure by about that much, and those from the blank were mostly more negative than the measured ones. This layer's mean shift is negative from the blank and positive from the stack with no layer, so the calculation doesn't show which way it moves a threshold.", "threshold_shift_of_all_cells_V": {"mean": -0.219, "standard_error": 0.077, "cells": 128, "mean_from_the_stack_with_no_layer": 0.046}, "r2SCAN": {"vacuum_step_hafnia_less_silica_eV": -1.727, "slab_gap_eV": 4.331, "highest_filled_state_shares": {"O": 0.95, "Si": 0.0, "Hf": 0.01, "Sc": 0.03, "P": 0.01}, "lowest_empty_state_shares": {"O": 0.35, "Si": 0.0, "Hf": 0.48, "Sc": 0.17, "P": 0.0}, "threshold_shift_V": -0.168, "largest_force_left_eV_per_angstrom": 0.111, "dopants": {"P": {"effective_coordination_number": 3.92, "oxygen_bond_angstrom": 1.537, "share_of_its_oxygens_on_Si": 0.12, "share_of_its_oxygens_on_Hf": 0.5}, "Sc": {"effective_coordination_number": 4.67, "oxygen_bond_angstrom": 2.074, "share_of_its_oxygens_on_Si": 0.32, "share_of_its_oxygens_on_Hf": 0.6}}, "Si_O_Si_bridges": 41, "oxygens_on_one_Si": 14, "O_O_bonds": 0}, "structure_from_the_learned_potentials": {"cell_angstrom": [10.5, 10.5, 29.0], "elements": "O O O O Si Si O Si Si Si Si O O Si O O O O Si O O O Si O O O Si Si O Si Si Si Si O O O O Si O O O Si O Si O O O O Si O O O O O O Si Si O Si O O O O O Si O O O O Si O O Hf O O O O O O O O O O O O O O Hf O Hf O Hf O O Hf O O O O O Hf Hf O Hf O O O O O Hf O Hf Hf Hf O Hf O Hf O Hf O O O O O O Hf Hf Hf O Hf O O O Hf Hf Hf O O O O Hf Hf O O O O O O O Sc O Sc Sc O O O O Sc O P Sc P O O Sc", "tags": "1110011010111111010010010010010001010111011110111000001101001110101001011121111211222112221122121211212122222221122212121212111222121121211211121111111111111111111111", "positions_angstrom": [[1.618, 4.65, 11.205], [1.77, 8.737, 11.322], [6.193, 5.671, 10.92], [1.158, 9.436, 7.208], [10.282, 9.322, 8.014], [4.355, 8.859, 15.973], [2.617, 10.2, 13.146], [3.871, 9.848, 6.522], [2.031, 3.976, 12.622], [7.702, 5.45, 6.474], [4.169, 0.09, 9.357], [4.256, 7.292, 10.928], [0.808, 6.751, 9.853], [4.851, 1.312, 16.479], [6.217, 2.101, 16.783], [9.048, 2.206, 12.267], [6.388, 6.367, 6.275], [3.208, 0.234, 10.631], [8.786, 3.986, 8.867], [4.925, 8.612, 6.352], [10.298, 4.399, 9.246], [4.45, 1.598, 8.844], [5.206, 7.167, 7.036], [9.874, 7.802, 11.79], [5.641, 7.363, 8.6], [8.546, 9.056, 5.434], [2.021, 10.339, 11.65], [4.771, 2.083, 7.331], [7.656, 3.997, 5.74], [1.127, 5.171, 9.753], [1.164, 9.407, 5.596], [3.706, 4.853, 7.931], [9.131, 0.048, 5.838], [4.687, 5.028, 9.184], [3.899, 6.18, 6.995], [8.029, 3.799, 10.259], [9.299, 10.493, 7.467], [7.508, 1.749, 12.35], [5.653, 9.483, 12.412], [0.343, 6.954, 14.649], [9.624, 7.906, 7.554], [0.443, 8.093, 10.634], [0.175, 9.349, 16.004], [8.332, 7.488, 12.149], [5.55, 9.857, 9.776], [0.422, 7.996, 5.188], [0.721, 0.759, 11.416], [8.247, 5.815, 12.16], [5.162, 6.428, 9.913], [3.931, 3.467, 7.099], [6.352, 2.299, 7.198], [4.395, 0.877, 6.288], [0.125, 0.099, 5.131], [2.744, 9.601, 5.338], [4.268, 1.968, 15.125], [10.492, 1.575, 12.646], [9.46, 7.758, 5.918], [7.003, 4.149, 14.47], [7.792, 2.586, 6.545], [8.871, 6.288, 5.698], [6.665, 3.254, 12.194], [7.472, 8.346, 11.01], [4.931, 8.528, 14.476], [8.246, 1.367, 5.555], [6.514, 9.686, 11.06], [8.867, 2.793, 7.756], [1.017, 2.775, 12.969], [2.251, 5.004, 8.63], [7.91, 5.144, 8.079], [7.312, 4.664, 11.42], [3.472, 9.816, 8.11], [10.435, 9.247, 9.604], [9.978, 4.142, 19.8], [2.634, 7.724, 18.37], [1.517, 9.486, 23.866], [3.915, 1.133, 17.78], [0.408, 5.981, 19.831], [5.456, 6.267, 19.432], [3.026, 5.919, 20.208], [6.759, 5.987, 23.869], [8.018, 7.584, 18.28], [3.462, 4.759, 17.922], [1.831, 7.735, 22.05], [9.575, 9.49, 23.817], [9.571, 5.995, 23.824], [4.508, 4.946, 14.703], [8.563, 5.889, 15.599], [5.612, 0.738, 23.438], [4.362, 4.245, 21.856], [8.204, 5.991, 22.347], [0.319, 9.513, 19.281], [1.694, 5.92, 18.205], [4.362, 0.738, 21.851], [7.087, 4.24, 22.053], [4.119, 7.803, 19.678], [7.086, 0.739, 22.053], [4.823, 7.608, 16.864], [4.318, 5.998, 23.814], [0.108, 7.342, 17.698], [6.942, 1.078, 13.723], [5.616, 4.239, 23.441], [9.742, 0.674, 19.78], [7.086, 7.739, 22.056], [4.252, 4.305, 19.726], [1.835, 0.738, 22.049], [9.614, 0.739, 21.863], [9.573, 2.489, 23.818], [6.76, 9.489, 23.869], [1.832, 4.242, 22.044], [2.95, 9.487, 22.333], [4.318, 9.49, 23.806], [4.43, 0.621, 19.652], [6.727, 9.6, 14.369], [0.369, 0.737, 23.444], [9.613, 4.242, 21.864], [5.611, 7.738, 23.442], [8.393, 9.497, 20.07], [0.37, 4.238, 23.445], [5.356, 10.228, 16.159], [0.367, 7.736, 23.448], [1.122, 1.542, 16.261], [1.516, 5.984, 23.867], [3.196, 9.594, 20.248], [1.516, 2.491, 23.86], [0.348, 2.305, 19.251], [8.893, 1.117, 17.946], [7.284, 2.456, 18.41], [2.952, 5.989, 22.336], [8.202, 9.489, 22.345], [4.319, 2.49, 23.805], [7.18, 5.735, 18.686], [6.76, 2.489, 23.865], [3.508, 2.473, 20.174], [5.409, 9.173, 19.028], [8.204, 2.489, 22.344], [9.645, 7.708, 19.584], [2.951, 2.49, 22.331], [6.383, 0.906, 19.24], [8.497, 2.424, 20.284], [9.614, 7.736, 21.863], [7.72, 9.163, 16.084], [10.32, 2.574, 17.138], [5.088, 3.335, 13.914], [4.361, 7.738, 21.853], [7.988, 8.18, 13.596], [8.426, 5.981, 20.26], [3.564, 3.486, 12.628], [8.567, 4.165, 18.444], [2.693, 7.222, 13.769], [6.636, 4.963, 16.788], [7.165, 9.528, 18.195], [2.851, 9.4, 16.108], [3.847, 8.341, 12.596], [9.367, 7.817, 15.821], [6.116, 3.853, 19.263], [7.296, 0.628, 11.185], [0.585, 4.299, 17.806], [2.288, 6.157, 16.03], [1.329, 9.036, 17.559], [1.68, 4.977, 13.885], [7.774, 4.605, 15.686], [4.439, 5.696, 16.419], [1.726, 6.372, 14.579], [8.7, 3.407, 16.085], [10.319, 0.572, 13.859], [1.369, 0.055, 14.938]]}, "structure_after_r2SCAN": {"cell_angstrom": [10.5, 10.5, 29.0], "elements": "O O O O Si Si O Si Si Si Si O O Si O O O O Si O O O Si O O O Si Si O Si Si Si Si O O O O Si O O O Si O Si O O O O Si O O O O O O Si Si O Si O O O O O Si O O O O Si O O Hf O O O O O O O O O O O O O O Hf O Hf O Hf O O Hf O O O O O Hf Hf O Hf O O O O O Hf O Hf Hf Hf O Hf O Hf O Hf O O O O O O Hf Hf Hf O Hf O O O Hf Hf Hf O O O O Hf Hf O O O O O O O Sc O Sc Sc O O O O Sc O P Sc P O O Sc", "tags": "1110011010111111010010010010010001010111011110111000001101001110101001011121111211222112221122121211212122222221122212121212111222121121211211121111111111111111111111", "positions_angstrom": [[1.611, 4.585, 11.188], [1.78, 8.776, 11.312], [6.187, 5.674, 10.922], [1.158, 9.436, 7.208], [10.282, 9.322, 8.014], [4.418, 8.904, 15.934], [2.657, 10.231, 13.124], [3.871, 9.848, 6.522], [2.054, 3.972, 12.619], [7.702, 5.45, 6.474], [4.228, 0.075, 9.332], [4.284, 7.332, 10.911], [0.843, 6.745, 9.885], [4.878, 1.331, 16.429], [6.208, 2.191, 16.724], [9.108, 2.23, 12.232], [6.388, 6.367, 6.275], [3.341, 0.164, 10.663], [8.786, 3.986, 8.867], [4.925, 8.612, 6.352], [10.296, 4.41, 9.239], [4.45, 1.598, 8.844], [5.206, 7.167, 7.036], [9.91, 7.82, 11.794], [5.641, 7.363, 8.6], [8.546, 9.056, 5.434], [2.078, 10.367, 11.622], [4.771, 2.083, 7.331], [7.656, 3.997, 5.74], [1.13, 5.162, 9.754], [1.164, 9.407, 5.596], [3.706, 4.853, 7.931], [9.131, 0.048, 5.838], [4.688, 5.034, 9.185], [3.899, 6.18, 6.995], [8.03, 3.808, 10.255], [9.299, 10.493, 7.467], [7.565, 1.776, 12.311], [5.717, 9.535, 12.359], [0.427, 7.038, 14.604], [9.624, 7.906, 7.554], [0.47, 8.103, 10.631], [0.234, 9.424, 15.998], [8.364, 7.511, 12.112], [5.645, 9.881, 9.7], [0.422, 7.996, 5.188], [0.844, 0.866, 11.33], [8.265, 5.841, 12.126], [5.166, 6.436, 9.906], [3.931, 3.467, 7.099], [6.352, 2.299, 7.198], [4.395, 0.877, 6.288], [0.125, 0.099, 5.131], [2.744, 9.601, 5.338], [4.296, 1.906, 15.041], [10.552, 1.584, 12.588], [9.46, 7.758, 5.918], [7.04, 4.216, 14.402], [7.792, 2.586, 6.545], [8.871, 6.288, 5.698], [6.698, 3.258, 12.168], [7.521, 8.36, 10.957], [4.992, 8.592, 14.436], [8.246, 1.367, 5.555], [6.581, 9.711, 11.005], [8.867, 2.793, 7.756], [1.047, 2.778, 13.036], [2.251, 5.004, 8.63], [7.91, 5.144, 8.079], [7.324, 4.687, 11.409], [3.472, 9.816, 8.11], [10.439, 9.245, 9.603], [10.038, 4.198, 19.724], [2.705, 7.762, 18.31], [1.611, 9.535, 23.8], [3.942, 1.153, 17.732], [0.478, 6.039, 19.771], [5.536, 6.315, 19.398], [3.106, 5.972, 20.153], [6.853, 6.037, 23.803], [8.103, 7.638, 18.204], [3.528, 4.806, 17.874], [1.925, 7.785, 21.984], [9.668, 9.54, 23.751], [9.665, 6.044, 23.758], [4.523, 4.867, 14.7], [8.611, 5.953, 15.523], [5.706, 0.788, 23.372], [4.455, 4.295, 21.79], [8.297, 6.041, 22.281], [0.38, 9.57, 19.231], [1.754, 5.967, 18.148], [4.455, 0.788, 21.785], [7.181, 4.29, 21.988], [4.192, 7.85, 19.609], [7.18, 0.789, 21.987], [4.885, 7.649, 16.818], [4.411, 6.047, 23.748], [0.183, 7.401, 17.641], [6.998, 1.124, 13.693], [5.709, 4.289, 23.375], [9.79, 0.732, 19.71], [7.179, 7.789, 21.99], [4.337, 4.361, 19.667], [1.928, 0.788, 21.983], [9.708, 0.789, 21.797], [9.667, 2.539, 23.752], [6.854, 9.539, 23.803], [1.926, 4.291, 21.978], [3.043, 9.537, 22.267], [4.412, 9.54, 23.74], [4.507, 0.671, 19.597], [6.789, 9.636, 14.322], [0.463, 0.787, 23.378], [9.707, 4.291, 21.798], [5.705, 7.788, 23.376], [8.458, 9.551, 20.006], [0.463, 4.288, 23.379], [5.438, 10.252, 16.162], [0.461, 7.786, 23.382], [1.145, 1.625, 16.139], [1.61, 6.034, 23.802], [3.273, 9.641, 20.18], [1.61, 2.541, 23.794], [0.407, 2.344, 19.18], [8.951, 1.185, 17.867], [7.34, 2.523, 18.316], [3.046, 6.039, 22.27], [8.295, 9.539, 22.279], [4.413, 2.54, 23.739], [7.246, 5.798, 18.619], [6.854, 2.539, 23.799], [3.598, 2.525, 20.118], [5.486, 9.225, 18.975], [8.298, 2.539, 22.278], [9.716, 7.766, 19.521], [3.044, 2.54, 22.265], [6.451, 0.97, 19.15], [8.558, 2.479, 20.209], [9.708, 7.786, 21.797], [7.802, 9.217, 16.03], [10.365, 2.629, 17.06], [5.129, 3.302, 13.864], [4.455, 7.787, 21.787], [8.0, 8.21, 13.544], [8.498, 6.032, 20.19], [3.586, 3.47, 12.612], [8.634, 4.232, 18.373], [2.785, 7.257, 13.732], [6.695, 5.029, 16.727], [7.219, 9.577, 18.102], [2.918, 9.458, 16.051], [3.909, 8.415, 12.56], [9.452, 7.871, 15.819], [6.194, 3.916, 19.195], [7.373, 0.647, 11.152], [0.649, 4.346, 17.763], [2.354, 6.204, 15.975], [1.417, 9.101, 17.526], [1.72, 5.034, 13.833], [7.816, 4.674, 15.61], [4.486, 5.725, 16.363], [1.796, 6.427, 14.526], [8.735, 3.475, 16.024], [10.374, 0.484, 13.718], [1.418, 0.094, 14.874]]}, "run_times": ["melt and quench of 2 cells with the learned potential PET-MAD, 64 runs (166 atoms): 2,189 to 5,757 s each on 4 vCPUs (AMD EPYC, Intel Xeon).", "r²SCAN relaxation, 128 runs (166 atoms): 149 to 872 s each on 16 vCPUs (AMD EPYC, Intel Xeon).", "HSE06 single point, 4 runs (166 atoms): 520 to 951 s each on 16 vCPUs (AMD EPYC, Intel Xeon)."]}